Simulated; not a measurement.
{"formula": "MoS2", "space_group": "P6_3/mmc", "property": "point defect", "of": {"defect": "Cu on Mo's site"}, "method": {"name": "r²SCAN+rVV10 supercell at one k-point, searched from several starting structures in PBEsol, corrected for its size, and set against HSE06's band edges, with the energies of the states that are stable or nearly so from a larger supercell of 114 atoms", "program": "VASP 6.6.1, with our DFT code for the band edges and the permittivity, and pydefect 0.10.1 for the correction", "known_error": "Twenty-nine levels of Ti to Cu, nearly all in tetrahedral semiconductors, were 0.2 eV from measured ones on average, but both in gaps of over 3.5 eV were 0.8 too high; formation energies were 0.5 eV off for Schottky and Frenkel pairs, nearly all in halides, and a like calculation of neutral oxygen vacancies was 0.8 eV off; those tests had no larger supercell. This method failed a later check on 3d metals on a host atom's site, though it would have passed without the cases in Ge. It missed 8 of 35 measured levels, and we allowed at most a fifth. With each missed one put at a band edge, it was off by 19% of the gap on average, and a guess of mid-gap by 23%. That leaves out 10 more, which it hadn't been run for. Of the 19 in hosts other than Ge it missed 1, and was off by 10%, against that guess's 24%."}, "notes": ["Charges from +1 to −4 were calculated, in a supercell of 54 atoms whose images lie 9.5 Å apart. There, at one mean-value k-point, away from Γ, VASP relaxed 33 defect structures with PBEsol, and then, with r²SCAN+rVV10, the best at each charge that the defect held. A relaxation stops, often at its first step in the second functional, once it is predicted to gain under 4 meV more in the first or 8 meV in the second, and that gain is counted. One that runs out of steps may have up to 50 meV left. The size correction (after Kumagai and Oba) uses a static permittivity of 5.8 to 14.8 by axis."], "caution": "Some of these results are doubtful; see the notes after them.", "structure": {"cell": {"a": 3.173, "c": 12.435}, "sites": [["Mo", "2c", "1/3", "2/3", 0.25], ["S", "4f", "1/3", "2/3", 0.6249]], "relaxed_in": "r²SCAN+rVV10", "starting_structure": "a measured one from the Crystallography Open Database"}, "values": {"host_band_gap_eV": 1.47, "stable_charges": [0, -1, -2], "transition_levels": [{"charges": "0/-1", "above_valence_band_eV": 0.55, "below_conduction_band_eV": 0.92}, {"charges": "-1/-2", "above_valence_band_eV": 1.04, "below_conduction_band_eV": 0.43}], "formation_energy_with_fermi_level_at_valence_band_top_eV": {"+1": 3.73, "0": 3.71, "-1": 4.26, "-2": 5.3, "-3": 6.91, "-4": 9.11}, "formation_energy_with_fermi_level_in_mid_gap_eV": 3.53, "growth_for_these_energies": {"favours_the_defect": "most", "chemical_potentials_from_elements_at_0_K_eV": {"Cu": -0.49, "Mo": -2.82}, "in_equilibrium_with": ["solid CuS₂ from the Materials Project"]}, "capture_of_a_carrier": {"charge_before": -2, "captures": "hole", "zero_phonon_line_eV": 1.04, "relaxation_energy_eV": 0.05, "mean_phonon_energy_meV": null, "huang_rhys_factor": null, "classical_barrier_to_nonradiative_capture_eV": null, "emission_peak_if_radiative_eV": 1.0, "emission_width_at_300_K_eV": 0.12}}, "ground_state": {"method": "r²SCAN+rVV10", "program": "our DFT code", "energy_above_hull_meV_per_atom": 0, "magnetic_order": "none"}, "notes_on_the_results": {"notes": ["Aligned by the mean electrostatic potential, HSE06's valence-band top lies 0.28 eV below r²SCAN+rVV10's, and its conduction-band bottom 0.18 eV above r²SCAN+rVV10's, whose gap is 1.02 eV with the supercell's settings. Unless it is said below, a deep level stays put while those edges move, so its depth changes by that edge's shift.", "With r²SCAN+rVV10, VASP also relaxed the states that are stable or nearly so in a larger supercell, of 114 atoms whose images lie 13.8 Å apart, and corrected them likewise. That changed their energies by +0.19 eV at +1, +0.08 eV at 0, +0.07 eV at −1, +0.03 eV at −2, +0.05 eV at −3 and +0.60 eV at −4. The results include those changes, while the structures, the relaxation that follows a capture and any other state's energy are the first cell's. Counting from the valence-band top, the first cell alone gave (+1/0) at 0.09 eV; (0/−1) at 0.56 eV; (−1/−2) at 1.09 eV.", "No positive state was found to be stable in the gap (though the crossing (+1/0) lies only 0.02 eV inside the valence band).", "At a charge of −2, with three unpaired electrons and 56% of the atoms' spin on one Cu and three Mo, it has 5 S at 2.29 to 2.74 Å, where Mo had 6 S at 2.40 Å (of which 1 S is now 2.81 Å away), and lies 0.5 Å off the site. At a charge of −1, with four unpaired electrons, it has 6 S at 2.31 to 2.51 Å, where Mo had 6 S at 2.40 Å. At a charge of 0, with one unpaired electron and 78% of the atoms' spin on four Mo, one Cu and two S, it has 5 S at 2.27 to 2.45 Å, where Mo had 6 S at 2.40 Å (of which 1 S is now 3.05 Å away), and lies 0.5 Å off the site.", "At a charge of −2 the defect can capture a hole from the valence-band top, which frees 1.04 eV. The atoms then move, by 3.5 amu^½ Å in mass-weighted distance, and give 0.05 eV to phonons, so the emission peaks at 1.00 eV. They relax too little within the cell for the phonons' energy to be told from noise, but by a classical estimate the band is 0.12 eV wide at half its height at 300 K. As it came, that energy is 37 meV, for a Huang–Rhys factor of 1.3, which is only for information. The two states' parabolas cross 5.3 eV up, which is the classical barrier to capture without light. Any error in HSE06's gap passes into these energies. This isn't the light of a transition within Cu's own d or f shells, which wasn't calculated. With so little relaxation the barrier can't be told from noise either. In our tests in GaN, this method's emission peaks were 0.15 to 0.9 eV too low.", "Where Cu has a partly filled d or f shell, its levels are less sure, since r²SCAN misplaces such a shell. The spin isn't settled, since in the first supercell, with three unpaired electrons the charge of 0 lies only about 0.03 eV higher than with one; and with two unpaired electrons the charge of −1 lies only about 0.03 eV higher than with four; and with one unpaired electron the charge of −2 lies only about 0.02 eV higher than with three.", "At a charge of −4, where it isn't stable, the last carriers may be the band's own, which only so small a cell holds near the defect. The size correction reaches 1.9 eV in the first supercell, so the energy at a charge of −4 is less sure. Each charge's spin was chosen at a k-point that splits degenerate levels, and in PBEsol unless another came close there, so a higher one may be the true one. Only the nearest neighbours are listed, so longer bonds may be left out.", "The functionals r²SCAN+rVV10 and HSE06 agree that this defect can turn negative (an acceptor level), and that it is stable at a charge of 0, −1 and −2. A level counts here however deep it is, and needn't dope the crystal. Of the levels that can be compared, (0/−1) differs most: r²SCAN+rVV10 and HSE06 put it 37% and 30% of the way up their gaps, and differ by 7% of the gap. These results aren't independent: the hybrid starts from r²SCAN+rVV10's structures and spins and tries no other charge, and r²SCAN+rVV10 takes HSE06's band edges. The defect wasn't calculated in DD-RSH-CAM.", "Across a series of dopants on Mo's site in this crystal, r²SCAN+rVV10, HSE06 and DD-RSH-CAM agree on the trend of the levels that all three give as values. Among 20 dopants, 224 pairs of those levels have the same charges and lie at least 5% of the gap apart in some functional, and all three put 224 of these pairs in the same order. That leaves out any level that one of them doesn't settle, on which they may agree less. On whether a dopant can turn positive, negative, both or neither anywhere in the gap, they agree for 19 of the 20 whose stable charges all three give.", "The remaining notes are on the crystal's structure and ground state.", "At its size, the gap in r²SCAN+rVV10 is typically 20 to 40% too narrow, by our tests, and can be under half the real one."]}, "run_times": {"this_property": ["Our DFT code, r²SCAN single point, 2 runs (6 atoms): 4 s (98 k-points) and 9 s (432 k-points) on 4 vCPUs (Intel Xeon).", "Our DFT code, r²SCAN single point with band energies, 4 runs (6 atoms): from 7 s (98 k-points, bands at 8 k-points) to 11 s (98 k-points, bands at 79 k-points) on 4 vCPUs (Intel Xeon), summing to 34 s.", "Our DFT code, HSE06 single point with band energies (6 atoms, 243 k-points, bands at 4 k-points): 47 s on 16 vCPUs (Intel Xeon).", "Our DFT code, r²SCAN DFPT Γ-point phonons, permittivity and Born charges with their ground state (6 atoms, 243 k-points, further k-points of its own for the field's response): 12 s on 16 vCPUs (Intel Xeon).", "pydefect, finite-size charge corrections, 44 runs: 2 to 4 s each on 4 vCPUs, summing to 94 s.", "Its runs, timed or not, include those on the perfect crystal, and any on an element, but not those behind its hull of competing phases."]}}